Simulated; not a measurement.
{"formula": "Li2AuTl", "space_group": "F-43m", "property": "Seebeck coefficient against doping and temperature", "of": {"carriers": "electrons"}, "method": {"name": "Boltzmann equation at a constant relaxation time, on r²SCAN's bands with spin–orbit coupling", "program": "The DFT code and BoltzTraP2 26.3.1", "known_error": "In our tests on six undoped semimetals at 300 K, it had the wrong sign in four, and missed the measured coefficients by 9 to 177 μV/K. In later tests with the DFT code on ScAs and WSi₂, whose bands overlap by over 1 eV, it had the right signs, and missed their small coefficients by up to 7 μV/K. Our only test on a doped crystal whose bands overlap by over 0.1 eV in r²SCAN was Cu₃SbSe₄, which is really a semiconductor, and there it missed measured coefficients by up to 340 μV/K."}, "notes": ["Each mass is that of one parabolic band with as many electrons and the same conductivity or Seebeck coefficient. Those are of the electrons alone, and count the undoped crystal's own among them. The Seebeck mass is null where no such band was found.", "While one sign of carrier conducts, the coefficient depends on how the relaxation time changes with energy, and not on its length. The second set of values has scattering in proportion to the density of states, which in doped crystals missed measurements by more, nearly always falling short, and sometimes had the wrong sign. Among undoped semimetals it had the measured sign in CoSi, NbP, NbAs, TaAs and ScAs, but on r²SCAN's bands not in Fe₂VAl.", "Doping only moves the Fermi level in the static crystal's bands, which is crude at 10²¹ per cm³. Phonon drag and polarons are left out, and whether the crystal can be so doped or so heated isn't calculated.", "The remaining notes are on the crystal's structure and ground state.", "A real form can lie above another if it is made at high pressure or temperature. DFT can also misrank two forms, as r²SCAN puts rutile above anatase, and hcp Co above bcc."], "caution": "Some of these results are doubtful; see the notes after them.", "structure": {"cell": {"a": 6.584}, "sites": [["Li", "4a", 0, 0, 0], ["Li", "4c", 0.25, 0.25, 0.25], ["Au", "4b", 0.5, 0.5, 0.5], ["Tl", "4d", 0.75, 0.75, 0.75]], "relaxed_in": "r²SCAN", "starting_structure": "a measured one from the Crystallography Open Database"}, "values": {"net_doping_per_cm3": [1e+18, 1e+19, 1e+20, 1e+21], "seebeck_coefficient_microvolt_per_K": {"300 K": [0, 0, 0, 0], "600 K": [-1, -1, -1, 0], "900 K": [-1, -1, -1, -1]}, "seebeck_coefficient_with_scattering_by_density_of_states_microvolt_per_K": {"300 K": [-2, -2, -2, -2], "600 K": [-4, -4, -4, -4], "900 K": [-7, -7, -6, -6]}, "conductivity_over_relaxation_time_1e18_per_ohm_m_s": {"300 K": [980, 980, 980, 980], "600 K": [970, 970, 970, 980], "900 K": [970, 970, 970, 970]}, "undoped_seebeck_coefficient_microvolt_per_K": {"300 K": 0, "600 K": -1, "900 K": -1}, "undoped_seebeck_coefficient_with_scattering_by_density_of_states_microvolt_per_K": {"300 K": -2, "600 K": -4, "900 K": -7}, "undoped_conductivity_over_relaxation_time_1e18_per_ohm_m_s": {"300 K": 980, "600 K": 970, "900 K": 970}, "undoped_carriers_of_each_sign_per_cm3": {"300 K": 9.9e+21, "600 K": 9.9e+21, "900 K": 9.9e+21}, "fermi_level_above_the_conduction_band_bottom_eV": {"300 K": [1.29, 1.29, 1.29, 1.35], "600 K": [1.29, 1.29, 1.29, 1.35], "900 K": [1.29, 1.29, 1.3, 1.35]}, "conductivity_mass_in_electron_masses": {"300 K": [0.74, 0.74, 0.74, 0.76], "600 K": [0.74, 0.74, 0.74, 0.76], "900 K": [0.74, 0.74, 0.74, 0.76]}, "seebeck_mass_in_electron_masses": {"300 K": [null, null, null, null], "600 K": [0.55, 0.55, 0.55, 0.52], "900 K": [0.56, 0.56, 0.56, 0.53]}, "highest_power_factor_over_relaxation_time_1e10_W_per_m_K2_s": {"300 K": 0.016, "600 K": 0.067, "900 K": 0.16}, "doping_at_that_power_factor_per_cm3": {"300 K": 1e+17, "600 K": 1e+17, "900 K": 1e+17}, "seebeck_coefficient_at_that_power_factor_microvolt_per_K": {"300 K": 0, "600 K": -1, "900 K": -1}, "overlap_of_these_bands_eV": 4.24}, "ground_state": {"method": "r²SCAN", "program": "dft", "energy_above_hull_meV_per_atom": 6, "magnetic_order": "none"}, "notes_on_the_results": {"notes": ["The undoped crystal's own electrons and holes change the coefficient by 10 μV/K or more up to 10²¹ per cm³ at 300 K, up to 10²¹ at 600 K and up to 10²¹ at 900 K, and the second set's often at heavier doping and lower temperature too. Those values hang on the overlap, and on giving electrons and holes the same relaxation time. r²SCAN can close a real gap. HSE06 gives these bands no gap.", "The bands have an overlap of 4.24 eV, against an overlap of 5.19 eV without spin–orbit coupling. A narrow gap or an overlap can change much with the method, and these results with it.", "Within 0.3 eV of their bottom, the conduction bands have minima at W (6 valleys, in one spin–orbit branch). Valleys with a barrier of under 15 meV between them count as one. Where the coupling parts the spins, a valley that is named for a point may lie beside it.", "BoltzTraP2 interpolated the bands from 634 k-points that symmetry leaves distinct, and misses further points in and around the overlap by about 2 meV.", "If the real crystal has a gap, even HSE06 may leave it too narrow or closed, since the structure was relaxed without one, which can move the bonds that set it.", "The undoped values hang on the overlap, and the coefficient above all on the assumption that electrons and holes have the same relaxation time.", "The highest power factor is sought among the dopings of 10¹⁷ to 10²¹ per cm³ that give the coefficient the carriers' own sign, and leave the Fermi level within 0.5 eV of the overlap. At 300, 600 and 900 K it is still rising at one of those limits. At 300, 600 and 900 K its coefficient is under 100 μV/K in size, so the carriers' own conduction of heat would leave a poor thermoelectric.", "The remaining notes are on the crystal's structure and ground state.", "Another structure of this formula, one from the Materials Project in space group Fm-3m, lies 6 meV per atom below the crystal."]}, "run_times": {"this_property": ["r²SCAN+SOC single point with band energies (4 atoms, 9×9×9 k-mesh, bands at 29 k-points): 13 s on 4 vCPUs (Intel Xeon).", "r²SCAN+SOC single point with band energies, 3 runs (4 atoms, 9×9×9 k-mesh): from 11 s (bands at 144 k-points) to 12 s (bands at 246 k-points) on 16 vCPUs (AMD EPYC), summing to 35 s.", "BoltzTraP2, band interpolation and Boltzmann transport (4 atoms, 10 bands, 634 irreducible k-points): 34 s on 4 vCPUs (AMD EPYC).", "BoltzTraP2, band interpolation and search for valleys (4 atoms, 10 bands, 634 irreducible k-points): 31 s on 4 vCPUs (AMD EPYC).", "Together these used 15 vCPU-minutes."]}}